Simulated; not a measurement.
{"title": "Diffusion of Li through NiAl, by Al vacancies", "series": ["Guests in NiAl, on the Al site", "Li in intermetallic compounds, on a host atom's site"], "method": "Plane-wave PAW DFT in our DFT code, in a neutral periodic cell of the ideal crystal, of fixed size, at 0 K, with no zero-point energy or spin–orbit coupling. The learned potential PET-OMat-S 1.0 proposed starting structures, and gives none of the values. r²SCAN relaxed them with quicker settings: a 2×2×2 k-mesh, a smearing of 0.2 eV, coarser grids, larger cores for a host's late metals, and plane waves that fade out around 390 eV. r²SCAN's energies are single points at those structures, on a 6×6×6 mesh (interpolated from a coarser one) with that cutoff at 510 eV and a search for lower electronic and magnetic states, and are extrapolated from a smearing of 0.1 eV to none. PBEsol, RPBE and optB86b-vdW gave single points on the coarse mesh, with spin only where r²SCAN has moments and with those structures stretched to each one's own lattice, and take r²SCAN's correction for the mesh.", "search": "The potential found 24 forms and tried 147 paths between them. r²SCAN then made 26 relaxations, screened the saddles that could matter by single points, and made 10 climbing-image elastic bands, from bent starts. No saddle's vibrations were calculated. The search allows one vacancy, within 5.2 Å of the guest, and at most one host atom on a wrong site, so it leaves out clusters of vacancies. This is diffusion through the perfect lattice, while in a real film grain boundaries are often much faster.", "definitions": "The migration barrier is the highest saddle of the lowest path found on which the guest can travel without end, over the defect's lowest form. The pair has to travel as a whole, so the vacancy must also get round the guest, or leave it and come back. A binding energy is positive where the two attract. The activation energies are the highest saddle over the lone guest on its site, with and without the cost of making the vacancy, and hold at low temperature while few guests are paired. But where a vacancy costs less than the binding energy, most guests on these sites are paired in equilibrium, so the one with equilibrium vacancies counts from the pair, and equals the migration barrier. Clusters aren't allowed for. A guest that prefers another sort of site has to pay that difference too. A removed host atom goes to a reservoir at either of two limits. Each is where the host meets that pure element (face-centred cubic Ni; face-centred cubic Al) or, if that comes first, where the other element's vacancies cost nothing. Each method has its own limits, which are named as in r²SCAN. These are outer bounds, which ignore antisites, the host's other compounds and any that the guest would form. A relaxation volume is by how much the defect would swell a free crystal, and directions are on the conventional cell's three axes.", "known_errors": "Against measurements, the main method's activation energies with equilibrium vacancies, taken at a pure element's chemical potential or midway between the two and not at these records' narrower limits, were 51% off on average (2.25 eV, and at worst 101% too high, for Mo in MoSi₂) for 10 cases in TiC, ZrC, NbC, NiAl, MoSi₂, TiSi₂, CoSi₂ and TiN, and 9 were too high. That misses our mark for the values. The other functionals erred alike. The cell's size and the search's limits explain a part. The rest, which wasn't tested, is probably that real samples are off stoichiometry, and diffuse by clusters of defects or along boundaries. So diffusion in a real film may be many decades faster. The barrier wasn't checked apart from the other terms. In tests, a final mesh 1.6 times as dense moved 9 barriers by 0.01 eV on average (0.4% of their size, and 0.03 eV at most), and 21 vacancies' formation energies by 0.03 eV on average (1.4% of their size, and 0.13 eV at most). Cells of twice the size moved 14 barriers by 0.09 eV on average (3.0% of their size, and 0.39 eV at most), and 12 vacancies' formation energies by 0.07 eV on average (2.3% of their size, and 0.29 eV at most). VASP in our DFT code's place moved 7 barriers by 0.01 eV on average (0.3% of their size, and 0.02 eV at most), and 4 vacancies' formation energies by 0.01 eV on average (0.3% of their size, and 0.02 eV at most). The search can miss a lower path or form. Of 53 routes that a test searched again, twice as hard and with other potentials, 4 ended with a saddle or a resting form over 0.1 eV lower, and 2 with one that much higher, by up to 23% of the barrier. Binding energies are less sure in proportion. The denser mesh moved 7 of them by 0.03 eV on average (9% of their size, and 0.06 eV at most), and the larger cells moved 10 by 0.04 eV (10%, and 0.14 eV at most).", "doubts": ["Some of these results are doubtful; see the notes after them."], "host": {"name": "NiAl", "structure": "CsCl type", "space_group": "Pm-3m (221)", "r²SCAN lattice constants, Å": [2.864, 2.864, 2.864], "r²SCAN bulk modulus, GPa": 176, "supercell": "108 sites, at least 12.15 Å from their images", "formation energy, eV per atom": {"r²SCAN": -0.67, "PBEsol": -0.67, "RPBE": -0.64, "optB86b-vdW": -0.66}, "r²SCAN mean Bader charges, e": {"Ni": -1.94, "Al": 1.94}, "r²SCAN chemical potentials, in eV from the pure elements'": {"Ni-rich": {"Ni": 0.0, "Al": -1.34}, "Al-rich (where Ni vacancies cost nothing)": {"Ni": -1.06, "Al": -0.29}}}, "values": {"migration barrier, eV": {"r²SCAN": 2.19, "PBEsol": 2.11, "RPBE": 1.82, "optB86b-vdW": 1.91}, "vacancy's formation energy, eV": {"against pure Al": {"r²SCAN": 2.3, "PBEsol": 2.22, "RPBE": 2.08, "optB86b-vdW": 2.13}, "Ni-rich": {"r²SCAN": 0.96, "PBEsol": 0.88, "RPBE": 0.81, "optB86b-vdW": 0.82}, "Al-rich (where Ni vacancies cost nothing)": {"r²SCAN": 2.01, "PBEsol": 2.0, "RPBE": 1.86, "optB86b-vdW": 1.88}}, "activation energy with equilibrium vacancies, eV": {"Ni-rich": {"r²SCAN": 3.12, "PBEsol": 2.96, "RPBE": 2.61, "optB86b-vdW": 2.71}, "Al-rich (where Ni vacancies cost nothing)": {"r²SCAN": 4.17, "PBEsol": 4.08, "RPBE": 3.65, "optB86b-vdW": 3.78}}, "the lone vacancy": "It rebuilds itself, which gains 0.47 eV in r²SCAN with the quicker settings. Empty or shared site: Ni. An atom of Ni stands on a site of Al.", "binding energy of the lowest pair, eV": {"r²SCAN": 0.03, "PBEsol": 0.02, "RPBE": 0.02, "optB86b-vdW": 0.01}, "activation energy at a fixed concentration of vacancies, eV": {"r²SCAN": 2.16, "PBEsol": 2.08, "RPBE": 1.79, "optB86b-vdW": 1.9}, "the path's highest hop that moves the guest": {"in which": "the guest moves 2.84 Å", "its top over the lowest pair, eV": {"r²SCAN": 1.62, "PBEsol": 1.69, "RPBE": 1.4, "optB86b-vdW": 1.54}}, "directions": "That barrier is for travel in all three dimensions.", "agreement": "r²SCAN, PBEsol, RPBE and optB86b-vdW put the migration barrier from 1.82 to 2.19 eV, a spread of 17% of r²SCAN's value."}, "rates": {"about": "Each is log₁₀ of a rate in s⁻¹, as ν exp(−E/kT) with that functional's energy. ν is 6.1 THz, the frequency in a sine-shaped well of the limiting hop's r²SCAN height, length and mass. That leaves out the entropy and the number of equivalent hops, which can add two or more decades, and an error of 0.1 eV is 0.75 decades at 400 °C.", "one pair's passages over the highest saddle": {"100 °C": {"r²SCAN": -16.8, "PBEsol": -15.7, "RPBE": -11.8, "optB86b-vdW": -13.0}, "400 °C": {"r²SCAN": -3.6, "PBEsol": -3.0, "RPBE": -0.8, "optB86b-vdW": -1.5}, "800 °C": {"r²SCAN": 2.5, "PBEsol": 2.9, "RPBE": 4.2, "optB86b-vdW": 3.8}}}, "the lowest form, in r²SCAN": {"form": "The guest is on a site of Al, 0.09 Å from its centre. Empty or shared site: Ni (2.4 Å from the guest). An atom of Ni (4.8 Å from the guest) stands on a site of Al.", "guest's nearest atoms' distances, Å": {"Ni": [2.51, 2.52, 2.52, 2.53, 2.54, 2.54, 2.59], "Al": [2.76, 2.76, 2.76, 2.88, 2.88, 2.88]}, "guest's Bader charge, e": 0.84, "guest's Bader volume, Å³": 3.0, "guest's moment, μB": 0.0, "relaxation volume, Å³": -7.5, "atoms around the guest (x y z from it, Å)": "Ni 1.48 -1.48 1.39; Ni 1.48 1.40 -1.48; Ni -1.40 -1.48 -1.48; Ni -1.42 1.42 -1.54; Ni 1.55 1.42 1.42; Ni -1.42 -1.55 1.42; Ni 1.50 -1.50 -1.50; Al 0.03 -0.03 2.76; Al -2.76 -0.03 -0.03; Al 0.03 2.76 -0.03; Al 0.05 -0.05 -2.87; Al 0.05 -2.88 -0.05; Al 2.88 -0.05 -0.05"}, "the highest saddle, in r²SCAN": {"on a hop in which": "an atom of Al moves 2.81 Å", "that atom's nearest atoms' distances, Å": {"Ni": [2.26, 2.27, 2.28, 2.29]}, "guest's nearest atoms' distances, Å": {"Ni": [2.48, 2.49, 2.5, 2.51, 2.53, 2.53, 2.54, 2.54], "Al": [2.77, 2.84, 2.86, 2.87, 2.88, 3.14]}, "guest's Bader charge, e": 0.84, "guest's Bader volume, Å³": 2.9, "guest's moment, μB": 0.0, "relaxation volume, Å³": -1.3, "atoms around the guest (x y z from it, Å)": "Ni -1.43 -1.44 1.44; Ni -1.43 -1.44 -1.44; Ni -1.23 1.42 1.65; Ni -1.25 1.42 -1.64; Ni 1.49 1.42 -1.47; Ni 1.49 1.42 1.47; Ni 1.49 -1.48 -1.43; Ni 1.49 -1.48 1.43; Al -0.01 2.77 0.00; Al 0.01 -2.84 0.00; Al 2.86 -0.02 0.00; Al 0.06 -0.08 -2.87; Al 0.07 -0.08 2.87; Al -2.80 1.43 0.02"}, "path": {"about": "Energies here are r²SCAN's with the quicker settings, over form A, which is the lowest with the final ones. These hops can be repeated without end, and each round advances the guest by 2.03 Å along [1 1 0] on average.", "forms": {"A": {"energy, eV": 0.0, "form": "The guest is on a site of Al, 0.09 Å from its centre. Empty or shared site: Ni (2.4 Å from the guest). An atom of Ni (4.8 Å from the guest) stands on a site of Al."}, "B": {"energy, eV": 0.51, "form": "The guest is on a site of Al, 0.02 Å from its centre. Empty site: Al (4.9 Å from the guest)."}, "C": {"energy, eV": 0.51, "form": "The guest is on a site of Al, 0.0 Å from its centre. Empty site: Al (4.0 Å from the guest)."}, "D": {"energy, eV": 0.66, "form": "The guest is on a site of Al, 0.01 Å from its centre. Empty site: Al (2.9 Å from the guest)."}}, "hops": [{"from": "A", "to": "B", "in which": "an atom of Ni moves 2.3 Å", "top, eV": 0.95}, {"from": "B", "to": "C", "in which": "an atom of Al moves 2.81 Å", "top, eV": 2.07}, {"from": "C", "to": "D", "in which": "an atom of Al moves 2.81 Å", "top, eV": 2.17}, {"from": "D", "to": "D", "in which": "the guest moves 2.84 Å", "top, eV": 1.61}, {"from": "D", "to": "C", "in which": "an atom of Al moves 2.81 Å", "top, eV": 2.17}, {"from": "C", "to": "B", "in which": "an atom of Al moves 2.81 Å", "top, eV": 2.07}, {"from": "B", "to": "A", "in which": "an atom of Ni moves 2.3 Å", "top, eV": 0.95}]}, "notes_on_the_results": {"doubts": ["A host atom's hop limits the path, and atoms can take wrong sites well under its top. Cycles with two host atoms on wrong sites weren't tried, so the barrier is an upper bound."]}, "run_times": ["r²SCAN relaxation of the perfect supercell, in our DFT code (108 atoms): 32 s on 16 vCPUs (AMD EPYC).", "r²SCAN single points at the full cutoff, on the fine mesh with a search for lower electronic states, and on the coarse mesh, in our DFT code, 7 runs (107 to 108 atoms): 1,017 to 2,193 s each on 16 vCPUs (AMD EPYC).", "single points in PBEsol, RPBE, optB86b-vdW, in our DFT code, 4 runs (107 to 108 atoms): 93 to 813 s each on 8 vCPUs (AMD EPYC).", "relaxations of a reference crystal or molecule in each functional, in our DFT code, 8 runs (1 to 4 atoms): 4 to 18 s each on 8 vCPUs (AMD EPYC).", "a search for forms and paths with the learned potential PET-OMat-S 1.0, which only proposes structures (107 atoms): 3,444 s on 8 vCPUs (AMD EPYC).", "a stretch of the search for the lowest path, which is many r²SCAN relaxations and elastic bands, in our DFT code, 2 runs (107 atoms): 927 to 2,742 s each on 16 vCPUs (AMD EPYC).", "r²SCAN single points at the full cutoff, on the fine mesh with a search for lower electronic states, and on the coarse mesh, in our DFT code (107 atoms): 984 s on 32 vCPUs (Intel Xeon).", "a search for single sites' forms with the learned potential PET-OMat-S 1.0, which only proposes structures, 2 runs (107 to 108 atoms): 36 to 195 s each on 4 vCPUs (AMD EPYC).", "r²SCAN relaxations of one site, in our DFT code, 2 runs (107 to 108 atoms): 53 to 54 s each on 8 vCPUs (AMD EPYC)."]}